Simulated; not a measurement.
{"formula": "Ba4In6O13", "space_group": "Iba2", "property": "band gap", "method": {"name": "HSE06, without phonons or spin–orbit coupling, but for the values that name the coupling", "program": "dft", "known_error": "In our tests on 31 oxides and halides of Zn, Cd, Ga, In, Ge, Sn or Sb, HSE06's gap was nearly always narrower than the measured one, by 0.55 eV on average."}, "notes": ["Coordinates of k are in the reciprocal axes of the conventional cell."], "structure": {"cell": {"a": 11.88, "b": 21.009, "c": 5.822}, "sites": [["Ba", "8c", 0.1234, 0.3362, 0], ["Ba", "8c", 0.1313, 0.1559, 0.007], ["In", "8c", 0.1061, 0.4523, 0.5023], ["In", "8c", 0.124, 0.2471, 0.5014], ["In", "8c", 0.1284, 0.0368, 0.5635], ["O", "4a", 0, 0, 0.2895], ["O", "8c", 0.0035, 0.2404, 0.7581], ["O", "8c", 0.0774, 0.4545, 0.8696], ["O", "8c", 0.117, 0.3547, 0.4813], ["O", "8c", 0.1322, 0.1319, 0.4981], ["O", "8c", 0.2195, 0.0351, 0.8968], ["O", "8c", 0.2492, 0.2472, 0.2497]], "relaxed_in": "r²SCAN", "starting_structure": "a calculated one from the Materials Project"}, "values": {"band_gap_eV": 1.65, "gap_type": "direct", "valence_top_at": "Γ", "conduction_bottom_at": "Γ", "least_direct_gap_eV": 1.65, "band_gap_with_spin_orbit_eV": 1.65}, "ground_state": {"method": "r²SCAN", "program": "dft", "energy_above_hull_meV_per_atom": 32, "band_gap_eV": 0.88, "magnetic_order": "none"}, "notes_on_the_results": {"notes": ["The valence bands are as high at the zone-boundary point k = (0, 1, 0), to within 0.01 eV.", "Spin–orbit coupling doesn't change the gap in r²SCAN on this structure, and so is taken not to change HSE06's."]}, "run_times": {"this_property": ["HSE06 single point (46 atoms, 16 k-points): 49 s on 32 vCPUs (AMD EPYC).", "r²SCAN+SOC single point with band energies (46 atoms, 24 k-points, with a search for the band edges over many further k-points): 4.3 min on 16 vCPUs (AMD EPYC).", "Together these used 96 vCPU-minutes.", "Of these, the runs added for a study of the band edges with spin–orbit coupling (methods run: r²SCAN+SOC) used 70 vCPU-minutes.", "A calculation may also rest on runs that weren't added for it."]}}